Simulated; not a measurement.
{"pair": "Ga–Nb", "atomic_numbers": [31, 41], "series": ["Short-range repulsion between Ga and another atom", "Short-range repulsion between Nb and another atom"], "about": "The energy of two neutral atoms as they're pushed together, over that of the separate atoms in the same method. It sets how an ion scatters and slows in plasma etching, sputtering and implantation. Each value is that of the lowest electronic state found with the nuclei at rest. A real collision can be too fast to stay in that state, and can eject electrons, and in a solid the neighbours change the last few eV.", "method": "All-electron calculations in PySCF, spin-unrestricted, with scalar relativity (spin-free X2C), Gaussian nuclei, density fitting and no spin–orbit coupling. The basis is Dyall's uncontracted all-electron triple-zeta one, to which we added even-tempered diffuse functions, and d and f functions in its gaps. It has no counterpoise correction. Of the functionals, r²SCAN is the main one, and only ωB97M-V has a term for dispersion.", "search": "At each distance r²SCAN searched the spins and the numbers of filled σ, π, δ and φ orbitals, in the like double-zeta basis, with real orbitals and the symmetry C2v. It moved one electron at a time, tried the neighbouring distances' configurations and orbitals, and tried opposite spins on the two atoms. The other methods ranked up to twelve of its configurations within 2 eV of its lowest, in that basis. Its own lowest few and each of theirs were then run in the triple-zeta basis, where each method gives its lowest. They all start from r²SCAN's orbitals, so they can miss a state that it puts higher or lacks, as where Hartree–Fock would part the two spins further, or slide into another of the same symmetry. No solution's stability was tested, so one may be a saddle point, and too high. For each free atom, up to eight within 2 eV were run in every method. A d-block atom was also run from every high-spin filling of its s and d orbitals, and of their hybrids. Under about 100 eV, Hartree–Fock then made a like search of its own for the pair, and gives the lower of its two results. MP2 and CCSD(T) weren't run on that search's states.", "correlated_methods": "CCSD(T) is unrestricted MP2 in the triple-zeta basis, plus the difference between CCSD(T) and MP2 in the double-zeta one, without its highest empty orbitals. For the pair it's the lowest over the configurations that are lowest in r²SCAN, ωB97M-V or MP2. A run with an amplitude over 0.6 has broken down, and isn't counted, for the pair or for an atom. CCSD(T) also needs the same Hartree–Fock determinant in both bases. So under 100 eV it isn't given where a jump in the difference between their MP2 correlation energies suggests otherwise, as at about 0.2% of points. MP2 and CCSD(T) correlate the outer 26 of the 72 electrons, and are given only at distances where a gap still lies between those and the rest. In MP2 tests of four heavy pairs that freeze shallow shells, that raised the repulsion by up to 4% at 20 to 110 eV, and by up to 16% at a few eV.", "formulas": "ZBL, Kr–C and Molière aren't calculations of this pair. They're the general screened Coulomb formulas that simulators of sputtering and implantation use, with the last two on Firsov's screening length, as in SDTrimSP's manual (Mutzke et al., report IPP 2019-02).", "numerical_checks": "A sample of 89 pairs was searched again, about twice as widely. Atoms with open d shells are the hardest to search, and there is one such atom in 39 of those pairs, and two in 14. Of the sample's 1845 distances, the second search was over 0.05 eV lower at 5 (at worst by 0.08 eV, for Mg–La at 2.2 Å, or 4% of its energy of 2.11 eV), and the first at 4 (at worst by 0.12 eV, for Br–Zr at 2 Å, or 7.1% of its energy of -1.67 eV). At 24 test geometries of 12 pairs, a much finer grid, exact integrals on the same density, and dropping fewer nearly dependent functions each moved r²SCAN's repulsion by at most 0.004 eV, and at most 0.7%.", "lab_check": "This sort of pair hasn't been checked against measurements, which we have only for pairs of noble gases. Pairs of noble gases missed our check against 26 curves of 14 pairs, which were fitted to the scattering of fast beams between 1954 and 1974, and mostly come from one review (Leonas, Sov. Phys. Usp. 15, 266 (1973)). At the middles of those curves, from 0.4 to 78 eV, r²SCAN's closest approach is off by a mean 5.4% (the mark was 5%, the signed mean is +3.7% and the worst 13%), CCSD(T)'s by 5.4% and the ZBL formula's by 9.7%. In its changes between pairs, of a mean 0.61 Å, r²SCAN is off by 21% (the mark was a third), with the right sign in 219 of the 222 over 0.1 Å.", "doubts": ["Some of these results are doubtful; see the notes after them."], "free_atoms_in_r²SCAN": {"Ga": {"spin": 1, "highest_filled_level_eV": -3.18}, "Nb": {"spin": 5, "highest_filled_level_eV": -3.62}}, "energies_eV": [{"distance_Å": 0.3, "r²SCAN": 8115.6, "LDA": 8095.9, "PBE0": 8110.7, "ωB97M-V": 8115.2, "Hartree–Fock": 8122.4, "ZBL": 8232.8, "Kr–C": 8044.2, "Molière": 8415.5}, {"distance_Å": 0.35, "r²SCAN": 5470.3, "LDA": 5454.3, "PBE0": 5467.8, "ωB97M-V": 5471.2, "Hartree–Fock": 5481.5, "ZBL": 5546.7, "Kr–C": 5432.9, "Molière": 5928.3}, {"distance_Å": 0.4, "r²SCAN": 3788.0, "LDA": 3774.4, "PBE0": 3785.3, "ωB97M-V": 3788.4, "Hartree–Fock": 3795.4, "ZBL": 3865.9, "Kr–C": 3786.2, "Molière": 4309.9}, {"distance_Å": 0.45, "r²SCAN": 2704.4, "LDA": 2693.2, "PBE0": 2702.2, "ωB97M-V": 2704.8, "Hartree–Fock": 2710.4, "MP2": 2706.4, "CCSD(T)": 2707.0, "ZBL": 2768.7, "Kr–C": 2706.0, "Molière": 3205.0}, {"distance_Å": 0.5, "r²SCAN": 1995.2, "LDA": 1985.9, "PBE0": 1993.7, "ωB97M-V": 1995.7, "Hartree–Fock": 2001.2, "MP2": 1996.9, "CCSD(T)": 1997.6, "ZBL": 2027.5, "Kr–C": 1975.0, "Molière": 2423.3}, {"distance_Å": 0.6, "r²SCAN": 1074.6, "LDA": 1068.2, "PBE0": 1073.7, "ωB97M-V": 1075.0, "Hartree–Fock": 1078.2, "MP2": 1074.0, "CCSD(T)": 1074.6, "ZBL": 1145.3, "Kr–C": 1106.5, "Molière": 1435.1}, {"distance_Å": 0.7, "r²SCAN": 594.9, "LDA": 590.5, "PBE0": 594.6, "ωB97M-V": 595.4, "Hartree–Fock": 597.9, "MP2": 593.8, "CCSD(T)": 594.3, "ZBL": 681.7, "Kr–C": 653.3, "Molière": 877.8}, {"distance_Å": 0.8, "r²SCAN": 352.2, "LDA": 348.7, "PBE0": 352.2, "ωB97M-V": 352.7, "Hartree–Fock": 355.5, "MP2": 351.0, "CCSD(T)": 351.9, "ZBL": 421.9, "Kr–C": 401.0, "Molière": 548.9}, {"distance_Å": 0.9, "r²SCAN": 219.5, "LDA": 216.4, "PBE0": 219.7, "ωB97M-V": 220.0, "Hartree–Fock": 223.6, "MP2": 218.3, "CCSD(T)": 219.4, "ZBL": 269.1, "Kr–C": 253.4, "Molière": 348.9}, {"distance_Å": 1.0, "r²SCAN": 140.6, "LDA": 137.8, "PBE0": 140.8, "ωB97M-V": 141.1, "Hartree–Fock": 145.3, "MP2": 139.5, "CCSD(T)": 140.7, "ZBL": 176.0, "Kr–C": 163.7, "Molière": 224.6}, {"distance_Å": 1.1, "r²SCAN": 90.99, "LDA": 88.35, "PBE0": 91.23, "ωB97M-V": 91.39, "Hartree–Fock": 95.82, "MP2": 89.95, "CCSD(T)": 91.22, "ZBL": 117.5, "Kr–C": 107.6, "Molière": 146.0}, {"distance_Å": 1.2, "r²SCAN": 59.08, "LDA": 56.68, "PBE0": 59.34, "ωB97M-V": 59.4, "Hartree–Fock": 63.82, "MP2": 58.18, "CCSD(T)": 59.35, "ZBL": 80.02, "Kr–C": 71.58, "Molière": 95.73}, {"distance_Å": 1.3, "r²SCAN": 38.48, "LDA": 36.29, "PBE0": 38.72, "ωB97M-V": 38.71, "Hartree–Fock": 42.95, "MP2": 37.73, "CCSD(T)": 38.72, "ZBL": 55.42, "Kr–C": 48.12, "Molière": 63.21}, {"distance_Å": 1.4, "r²SCAN": 25.14, "LDA": 23.13, "PBE0": 25.34, "ωB97M-V": 25.28, "Hartree–Fock": 29.32, "MP2": 24.51, "CCSD(T)": 25.33, "ZBL": 38.99, "Kr–C": 32.61, "Molière": 41.98}, {"distance_Å": 1.5, "r²SCAN": 16.14, "LDA": 14.44, "PBE0": 16.51, "ωB97M-V": 16.52, "Hartree–Fock": 20.23, "MP2": 15.94, "CCSD(T)": 16.42, "ZBL": 27.83, "Kr–C": 22.25, "Molière": 28.03}, {"distance_Å": 1.6, "r²SCAN": 10.09, "LDA": 8.525, "PBE0": 10.41, "ωB97M-V": 10.4, "Hartree–Fock": 13.87, "MP2": 9.851, "CCSD(T)": 10.22, "ZBL": 20.13, "Kr–C": 15.26, "Molière": 18.79}, {"distance_Å": 1.8, "r²SCAN": 3.481, "LDA": 2.1, "PBE0": 3.716, "ωB97M-V": 3.675, "Hartree–Fock": 6.085, "MP2": 3.005, "CCSD(T)": 3.476, "ZBL": 10.9, "Kr–C": 7.272, "Molière": 8.547}, {"distance_Å": 2.0, "r²SCAN": 0.249, "LDA": -0.619, "PBE0": 0.464, "ωB97M-V": 0.743, "Hartree–Fock": 2.255, "MP2": 0.135, "CCSD(T)": 0.449, "ZBL": 6.144, "Kr–C": 3.514, "Molière": 3.935}, {"distance_Å": 2.2, "r²SCAN": -1.421, "LDA": -2.175, "PBE0": -1.217, "ωB97M-V": -0.925, "Hartree–Fock": 0.429, "MP2": -1.455, "CCSD(T)": -1.233, "ZBL": 3.572, "Kr–C": 1.716, "Molière": 1.83}, {"distance_Å": 2.4, "r²SCAN": -2.049, "LDA": -2.716, "PBE0": -1.843, "ωB97M-V": -1.531, "Hartree–Fock": -0.312, "MP2": -1.968, "CCSD(T)": -1.851, "ZBL": 2.128, "Kr–C": 0.845, "Molière": 0.858}], "closest_approach": {"about": "The turning point of a head-on collision with that energy in the centre-of-mass frame, by interpolating each method's energies.", "values": [{"energy_eV": 1, "distance_Å": {"r²SCAN": 1.94, "LDA": 1.865, "PBE0": 1.956, "ωB97M-V": 1.977, "Hartree–Fock": 2.118, "MP2": 1.925, "CCSD(T)": 1.953, "ZBL": 2.705, "Kr–C": 2.352, "Molière": 2.36}, "formulas'_errors_in_%_of_r²SCAN's_distance": {"ZBL": 39.4, "Kr–C": 21.3, "Molière": 21.6}, "of_the_methods_but_Hartree–Fock": {"spread_in_%_of_r²SCAN's_distance": 5.8, "against_ZBL": "all stop the atoms closer together"}}, {"energy_eV": 3, "distance_Å": {"r²SCAN": 1.822, "LDA": 1.759, "PBE0": 1.834, "ωB97M-V": 1.835, "Hartree–Fock": 1.948, "MP2": 1.8, "CCSD(T)": 1.823, "ZBL": 2.266, "Kr–C": 2.044, "Molière": 2.071}, "formulas'_errors_in_%_of_r²SCAN's_distance": {"ZBL": 24.4, "Kr–C": 12.2, "Molière": 13.6}, "of_the_methods_but_Hartree–Fock": {"spread_in_%_of_r²SCAN's_distance": 4.2, "against_ZBL": "all stop the atoms closer together"}}, {"energy_eV": 10, "distance_Å": {"r²SCAN": 1.602, "LDA": 1.571, "PBE0": 1.609, "ωB97M-V": 1.608, "Hartree–Fock": 1.682, "MP2": 1.597, "CCSD(T)": 1.604, "ZBL": 1.829, "Kr–C": 1.714, "Molière": 1.76}, "formulas'_errors_in_%_of_r²SCAN's_distance": {"ZBL": 14.2, "Kr–C": 7.0, "Molière": 9.9}, "of_the_methods_but_Hartree–Fock": {"spread_in_%_of_r²SCAN's_distance": 2.4, "against_ZBL": "all stop the atoms closer together"}}, {"energy_eV": 30, "distance_Å": {"r²SCAN": 1.359, "LDA": 1.343, "PBE0": 1.36, "ωB97M-V": 1.36, "Hartree–Fock": 1.394, "MP2": 1.353, "CCSD(T)": 1.36, "ZBL": 1.477, "Kr–C": 1.422, "Molière": 1.483}, "formulas'_errors_in_%_of_r²SCAN's_distance": {"ZBL": 8.7, "Kr–C": 4.6, "Molière": 9.2}, "of_the_methods_but_Hartree–Fock": {"spread_in_%_of_r²SCAN's_distance": 1.3, "against_ZBL": "all stop the atoms closer together"}}, {"energy_eV": 100, "distance_Å": {"r²SCAN": 1.078, "LDA": 1.072, "PBE0": 1.079, "ωB97M-V": 1.079, "Hartree–Fock": 1.09, "MP2": 1.076, "CCSD(T)": 1.079, "ZBL": 1.141, "Kr–C": 1.118, "Molière": 1.19}, "formulas'_errors_in_%_of_r²SCAN's_distance": {"ZBL": 5.9, "Kr–C": 3.7, "Molière": 10.3}, "of_the_methods_but_Hartree–Fock": {"spread_in_%_of_r²SCAN's_distance": 0.7, "against_ZBL": "all stop the atoms closer together"}}, {"energy_eV": 300, "distance_Å": {"r²SCAN": 0.833, "LDA": 0.831, "PBE0": 0.833, "ωB97M-V": 0.833, "Hartree–Fock": 0.836, "MP2": 0.832, "CCSD(T)": 0.833, "ZBL": 0.875, "Kr–C": 0.863, "Molière": 0.934}, "formulas'_errors_in_%_of_r²SCAN's_distance": {"ZBL": 5.1, "Kr–C": 3.6, "Molière": 12.1}, "of_the_methods_but_Hartree–Fock": {"spread_in_%_of_r²SCAN's_distance": 0.3, "against_ZBL": "all stop the atoms closer together"}}, {"energy_eV": 1000, "distance_Å": {"r²SCAN": 0.612, "LDA": 0.611, "PBE0": 0.612, "ωB97M-V": 0.612, "Hartree–Fock": 0.613, "MP2": 0.612, "CCSD(T)": 0.612, "ZBL": 0.625, "Kr–C": 0.619, "Molière": 0.673}, "formulas'_errors_in_%_of_r²SCAN's_distance": {"ZBL": 2.2, "Kr–C": 1.1, "Molière": 10.0}, "of_the_methods_but_Hartree–Fock": {"spread_in_%_of_r²SCAN's_distance": 0.2, "against_ZBL": "all stop the atoms closer together"}}, {"energy_eV": 3000, "distance_Å": {"r²SCAN": 0.4341, "LDA": 0.4335, "PBE0": 0.434, "ωB97M-V": 0.4341, "Hartree–Fock": 0.4344, "ZBL": 0.4376, "Kr–C": 0.4343, "Molière": 0.4616}, "formulas'_errors_in_%_of_r²SCAN's_distance": {"ZBL": 0.8, "Kr–C": 0.0, "Molière": 6.3}, "of_the_methods_but_Hartree–Fock": {"spread_in_%_of_r²SCAN's_distance": 0.1, "against_ZBL": "all stop the atoms closer together"}}]}, "momentum_transfer_cross_section": {"about": "The classical scattering integral of 1 − cos θ over the impact area, at that energy in the centre-of-mass frame, by our own quadrature. A calculated curve counts only where it's positive, so the pair's attraction is left out. The nuclear stopping is the energy that the moving atom loses to one at rest, integrated over the impact area, and so is that area times half its loss in a head-on collision. It's for the elements' mean masses, and leaves out electronic stopping.", "values": [{"energy_eV": 100, "area_Å²": {"r²SCAN": 4.25, "LDA": 4.19, "PBE0": 4.25, "ωB97M-V": 4.25, "Hartree–Fock": 4.37, "MP2": 4.23, "CCSD(T)": 4.26, "ZBL": 4.78, "Kr–C": 4.55, "Molière": 5.09}, "formulas'_errors_in_%_of_r²SCAN's_area": {"ZBL": 12.5, "Kr–C": 7.2, "Molière": 19.7}, "nuclear_stopping": {"Ga on Nb": {"energy_in_the_laboratory_eV": 175, "eV_Å²": {"r²SCAN": 364.0, "ZBL": 410.0}}, "Nb on Ga": {"energy_in_the_laboratory_eV": 233, "eV_Å²": {"r²SCAN": 486.0, "ZBL": 546.0}}}}, {"energy_eV": 300, "area_Å²": {"r²SCAN": 2.62, "LDA": 2.6, "PBE0": 2.62, "ωB97M-V": 2.62, "Hartree–Fock": 2.64, "MP2": 2.61, "CCSD(T)": 2.62, "ZBL": 2.88, "Kr–C": 2.8, "Molière": 3.24}, "formulas'_errors_in_%_of_r²SCAN's_area": {"ZBL": 10.2, "Kr–C": 6.9, "Molière": 23.8}, "nuclear_stopping": {"Ga on Nb": {"energy_in_the_laboratory_eV": 525, "eV_Å²": {"r²SCAN": 674.0, "ZBL": 742.0}}, "Nb on Ga": {"energy_in_the_laboratory_eV": 700, "eV_Å²": {"r²SCAN": 898.0, "ZBL": 989.0}}}}, {"energy_eV": 1000, "area_Å²": {"r²SCAN": 1.43, "LDA": 1.42, "PBE0": 1.43, "ωB97M-V": 1.43, "Hartree–Fock": 1.43, "MP2": 1.43, "CCSD(T)": 1.43, "ZBL": 1.53, "Kr–C": 1.5, "Molière": 1.78}, "formulas'_errors_in_%_of_r²SCAN's_area": {"ZBL": 7.3, "Kr–C": 4.8, "Molière": 24.4}, "nuclear_stopping": {"Ga on Nb": {"energy_in_the_laboratory_eV": 1750, "eV_Å²": {"r²SCAN": 1220.0, "ZBL": 1310.0}}, "Nb on Ga": {"energy_in_the_laboratory_eV": 2333, "eV_Å²": {"r²SCAN": 1630.0, "ZBL": 1750.0}}}}, {"energy_eV": 3000, "area_Å²": {"r²SCAN": 0.769, "LDA": 0.767, "PBE0": 0.768, "ωB97M-V": 0.769, "Hartree–Fock": 0.769, "ZBL": 0.784, "Kr–C": 0.77, "Molière": 0.896}, "formulas'_errors_in_%_of_r²SCAN's_area": {"ZBL": 2.0, "Kr–C": 0.2, "Molière": 16.6}, "nuclear_stopping": {"Ga on Nb": {"energy_in_the_laboratory_eV": 5251, "eV_Å²": {"r²SCAN": 1980.0, "ZBL": 2020.0}}, "Nb on Ga": {"energy_in_the_laboratory_eV": 6998, "eV_Å²": {"r²SCAN": 2630.0, "ZBL": 2690.0}}}}]}, "electronic_states": {"about": "In r²SCAN. The screening is the energy as a share of the bare nuclei's repulsion. The spin is the excess of electrons with one spin over those with the other, or 2S. Where S² is well over S(S + 1), the determinant mixes several spin states, and its spin needn't be the true ground state's. Other methods' spins are given where their lowest configuration's differs. A dipole is positive if the second atom's end is. The next configuration's energy is over the lowest's, and is given only where one that was run lies within 1 eV. It has to differ in its numbers of σ, π, δ or φ electrons, or of doubly filled orbitals.", "values": [{"distance_Å": 0.3, "screening": 0.133, "electrons": "28 σ, 32 π, 12 δ", "spin": 0, "S²": 0.0, "highest_filled_level_eV": -3.02, "dipole_D": -0.29, "spin_in_other_methods": {"Hartree–Fock": 2}, "next_configuration_eV": 0.58, "starts_tried": 9}, {"distance_Å": 0.35, "screening": 0.105, "electrons": "28 σ, 32 π, 12 δ", "spin": 0, "S²": 0.0, "highest_filled_level_eV": -2.57, "dipole_D": 0.27, "spin_in_other_methods": {"Hartree–Fock": 2}, "next_configuration_eV": 0.58, "starts_tried": 10}, {"distance_Å": 0.4, "screening": 0.0828, "electrons": "28 σ, 32 π, 12 δ", "spin": 0, "S²": 0.0, "highest_filled_level_eV": -3.53, "dipole_D": 4.22, "starts_tried": 11}, {"distance_Å": 0.45, "screening": 0.0665, "electrons": "28 σ, 32 π, 12 δ", "spin": 0, "S²": 0.0, "highest_filled_level_eV": -4.22, "dipole_D": 4.0, "starts_tried": 12}, {"distance_Å": 0.5, "screening": 0.0545, "electrons": "28 σ, 32 π, 12 δ", "spin": 0, "S²": 0.0, "highest_filled_level_eV": -4.51, "dipole_D": 3.27, "starts_tried": 13}, {"distance_Å": 0.6, "screening": 0.0352, "electrons": "30 σ, 30 π, 12 δ", "spin": 2, "S²": 2.01, "highest_filled_level_eV": -3.76, "dipole_D": 3.24, "next_configuration_eV": 0.23, "starts_tried": 19}, {"distance_Å": 0.7, "screening": 0.0228, "electrons": "30 σ, 31 π, 11 δ", "spin": 2, "S²": 2.01, "highest_filled_level_eV": -3.83, "dipole_D": 4.28, "next_configuration_eV": 0.23, "starts_tried": 22}, {"distance_Å": 0.8, "screening": 0.0154, "electrons": "30 σ, 31 π, 11 δ", "spin": 2, "S²": 2.01, "highest_filled_level_eV": -3.91, "dipole_D": 4.64, "next_configuration_eV": 0.03, "starts_tried": 20}, {"distance_Å": 0.9, "screening": 0.0108, "electrons": "30 σ, 32 π, 10 δ", "spin": 2, "S²": 2.01, "highest_filled_level_eV": -4.28, "dipole_D": 5.56, "next_configuration_eV": 0.29, "starts_tried": 20}, {"distance_Å": 1.0, "screening": 0.00768, "electrons": "30 σ, 32 π, 10 δ", "spin": 2, "S²": 2.02, "highest_filled_level_eV": -4.35, "dipole_D": 5.45, "next_configuration_eV": 0.79, "starts_tried": 20}, {"distance_Å": 1.1, "screening": 0.00547, "electrons": "30 σ, 32 π, 10 δ", "spin": 2, "S²": 2.02, "highest_filled_level_eV": -4.41, "dipole_D": 5.2, "next_configuration_eV": 0.85, "starts_tried": 22}, {"distance_Å": 1.2, "screening": 0.00387, "electrons": "30 σ, 32 π, 10 δ", "spin": 2, "S²": 2.02, "highest_filled_level_eV": -4.28, "dipole_D": 4.94, "next_configuration_eV": 0.82, "starts_tried": 20}, {"distance_Å": 1.3, "screening": 0.00273, "electrons": "30 σ, 32 π, 10 δ", "spin": 2, "S²": 2.02, "highest_filled_level_eV": -3.9, "dipole_D": 4.67, "next_configuration_eV": 0.68, "starts_tried": 20}, {"distance_Å": 1.4, "screening": 0.00192, "electrons": "30 σ, 32 π, 10 δ", "spin": 2, "S²": 2.03, "highest_filled_level_eV": -3.59, "dipole_D": 4.42, "next_configuration_eV": 0.15, "starts_tried": 23}, {"distance_Å": 1.5, "screening": 0.00132, "electrons": "31 σ, 32 π, 9 δ", "spin": 2, "S²": 2.01, "highest_filled_level_eV": -4.05, "dipole_D": 3.04, "next_configuration_eV": 0.29, "starts_tried": 21}, {"distance_Å": 1.6, "screening": 0.000882, "electrons": "31 σ, 32 π, 9 δ", "spin": 2, "S²": 2.02, "highest_filled_level_eV": -4.07, "dipole_D": 3.02, "spin_in_other_methods": {"Hartree–Fock": 6}, "next_configuration_eV": 0.61, "starts_tried": 18}, {"distance_Å": 1.8, "screening": 0.000342, "electrons": "31 σ, 32 π, 9 δ", "spin": 2, "S²": 2.03, "highest_filled_level_eV": -4.1, "dipole_D": 2.73, "spin_in_other_methods": {"Hartree–Fock": 6, "MP2": 0}, "next_configuration_eV": 0.28, "starts_tried": 21}, {"distance_Å": 2.0, "screening": 2.72e-05, "electrons": "32 σ, 30 π, 10 δ", "spin": 6, "S²": 12.01, "highest_filled_level_eV": -3.97, "dipole_D": 1.01, "next_configuration_eV": 0.16, "starts_tried": 23}, {"distance_Å": 2.2, "screening": -0.000171, "electrons": "32 σ, 30 π, 10 δ", "spin": 6, "S²": 12.01, "highest_filled_level_eV": -3.82, "dipole_D": 1.26, "next_configuration_eV": 0.43, "starts_tried": 19}, {"distance_Å": 2.4, "screening": -0.000269, "electrons": "32 σ, 30 π, 10 δ", "spin": 6, "S²": 12.01, "highest_filled_level_eV": -3.72, "dipole_D": 1.31, "next_configuration_eV": 0.63, "starts_tried": 19}]}, "convergence_with_the_basis": [{"distance_Å": 0.45, "r²SCAN_eV": {"double_zeta": 2734.5, "triple_zeta": 2704.4, "quadruple_zeta": 2700.4}, "triple_over_quadruple_in_%": 0.1}, {"distance_Å": 0.8, "r²SCAN_eV": {"double_zeta": 354.7, "triple_zeta": 352.2, "quadruple_zeta": 351.0}, "triple_over_quadruple_in_%": 0.3}, {"distance_Å": 1.4, "r²SCAN_eV": {"double_zeta": 25.27, "triple_zeta": 25.14, "quadruple_zeta": 24.96}, "triple_over_quadruple_in_%": 0.7}, {"distance_Å": 1.8, "r²SCAN_eV": {"double_zeta": 3.494, "triple_zeta": 3.481, "quadruple_zeta": 3.458}, "triple_over_quadruple_in_%": 0.7}], "against_VASP": {"about": "How close VASP's PAW files can come. These are other runs than those above: r²SCAN without spin and with Fermi smearing of 0.3 eV, for the pair and its atoms, so that both codes treat spin and occupations alike. The values are free energies. VASP had its PBE-made files, a cubic box of 11 Å and the stated cutoff. Its error is against PySCF with all electrons, and includes those of its frozen cores, its overlapping spheres, its cutoff and its box, and that of PySCF's basis. The box's reached 3.5% in tests with Cs, at 3 eV. VASP's error is given as a percentage only where the all-electron repulsion is over 3 eV. A null is a run that didn't converge or finish, as VASP's may not where its spheres overlap far.", "values": [{"distance_Å": 1.0, "all_electrons_eV": 139.2, "VASP_eV": {"Ga and Nb_pv at 400 eV": 76.28, "Ga_d and Nb_sv at 400 eV": 134.3, "Ga_sv_GW and Nb_sv_GW at 900 eV": 163.7}, "error_in_%": {"Ga and Nb_pv at 400 eV": -45.2, "Ga_d and Nb_sv at 400 eV": -3.5, "Ga_sv_GW and Nb_sv_GW at 900 eV": 17.6}}, {"distance_Å": 1.1, "all_electrons_eV": 89.64, "VASP_eV": {"Ga and Nb_pv at 400 eV": 52.05, "Ga_d and Nb_sv at 400 eV": 84.25, "Ga_sv_GW and Nb_sv_GW at 900 eV": 98.11}, "error_in_%": {"Ga and Nb_pv at 400 eV": -41.9, "Ga_d and Nb_sv at 400 eV": -6.0, "Ga_sv_GW and Nb_sv_GW at 900 eV": 9.4}}, {"distance_Å": 1.2, "all_electrons_eV": 57.74, "VASP_eV": {"Ga and Nb_pv at 400 eV": 35.65, "Ga_d and Nb_sv at 400 eV": 52.36, "Ga_sv_GW and Nb_sv_GW at 900 eV": 60.35}, "error_in_%": {"Ga and Nb_pv at 400 eV": -38.2, "Ga_d and Nb_sv at 400 eV": -9.3, "Ga_sv_GW and Nb_sv_GW at 900 eV": 4.5}}, {"distance_Å": 1.3, "all_electrons_eV": 37.08, "VASP_eV": {"Ga and Nb_pv at 400 eV": 24.43, "Ga_d and Nb_sv at 400 eV": 32.99, "Ga_sv_GW and Nb_sv_GW at 900 eV": 37.8}, "error_in_%": {"Ga and Nb_pv at 400 eV": -34.1, "Ga_d and Nb_sv at 400 eV": -11.0, "Ga_sv_GW and Nb_sv_GW at 900 eV": 1.9}}, {"distance_Å": 1.4, "all_electrons_eV": 23.62, "VASP_eV": {"Ga and Nb_pv at 400 eV": 16.66, "Ga_d and Nb_sv at 400 eV": 21.2, "Ga_sv_GW and Nb_sv_GW at 900 eV": 23.77}, "error_in_%": {"Ga and Nb_pv at 400 eV": -29.5, "Ga_d and Nb_sv at 400 eV": -10.2, "Ga_sv_GW and Nb_sv_GW at 900 eV": 0.7}}, {"distance_Å": 1.5, "all_electrons_eV": 14.73, "VASP_eV": {"Ga and Nb_pv at 400 eV": 11.17, "Ga_d and Nb_sv at 400 eV": 13.71, "Ga_sv_GW and Nb_sv_GW at 900 eV": 14.76}, "error_in_%": {"Ga and Nb_pv at 400 eV": -24.1, "Ga_d and Nb_sv at 400 eV": -6.9, "Ga_sv_GW and Nb_sv_GW at 900 eV": 0.2}}, {"distance_Å": 1.6, "all_electrons_eV": 8.767, "VASP_eV": {"Ga and Nb_pv at 400 eV": 7.181, "Ga_d and Nb_sv at 400 eV": 8.616, "Ga_sv_GW and Nb_sv_GW at 900 eV": 8.791}, "error_in_%": {"Ga and Nb_pv at 400 eV": -18.1, "Ga_d and Nb_sv at 400 eV": -1.7, "Ga_sv_GW and Nb_sv_GW at 900 eV": 0.3}}, {"distance_Å": 1.8, "all_electrons_eV": 2.074, "VASP_eV": {"Ga and Nb_pv at 400 eV": 1.968, "Ga_d and Nb_sv at 400 eV": 2.291, "Ga_sv_GW and Nb_sv_GW at 900 eV": 2.091}}, {"distance_Å": 2.0, "all_electrons_eV": -0.843, "VASP_eV": {"Ga and Nb_pv at 400 eV": -0.788, "Ga_d and Nb_sv at 400 eV": -0.775, "Ga_sv_GW and Nb_sv_GW at 900 eV": -0.832}}, {"distance_Å": 2.2, "all_electrons_eV": -1.988, "VASP_eV": {"Ga and Nb_pv at 400 eV": -1.965, "Ga_d and Nb_sv at 400 eV": -1.966, "Ga_sv_GW and Nb_sv_GW at 900 eV": -1.978}}]}, "notes_on_the_results": {"doubts": ["At 1.5, 1.6, 1.8 Å a coupled-cluster amplitude is over 0.25, so one determinant describes the pair poorly, and MP2 and CCSD(T) are less sure there."]}, "run_times": ["a free atom's levels in PySCF, in r²SCAN and then Hartree–Fock, to choose its frozen core, 2 runs (1 atoms): 3 to 13 s each on 16 vCPUs (AMD EPYC).", "all-electron runs of a free atom in PySCF: a search of its configurations in r²SCAN, and then LDA, PBE0, ωB97M-V, Hartree–Fock, MP2 and CCSD(T), 2 runs (1 atoms): 23 to 170 s each on 16 vCPUs (AMD EPYC).", "all-electron runs of the pair at each distance in PySCF: a search of its configurations in r²SCAN, and then LDA, PBE0, ωB97M-V, Hartree–Fock, MP2 and CCSD(T) (2 atoms): 3,762 s on 32 vCPUs (AMD EPYC).", "a search of the pair's configurations, in all-electron Hartree–Fock in PySCF (2 atoms): 3,201 s on 16 vCPUs (Intel Xeon).", "all-electron runs of a free atom in PySCF, from each high-spin filling of its s and d orbitals: r²SCAN, LDA, PBE0, ωB97M-V, Hartree–Fock, MP2 and CCSD(T) (1 atoms): 182 s on 16 vCPUs (AMD EPYC).", "all-electron r²SCAN single points without spin in PySCF, of the pair and its atoms (2 atoms): 98 s on 16 vCPUs (AMD EPYC)."]}